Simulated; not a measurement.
{"step": "Mo(N(CH3)2)N* → MoN* + N(CH3)2*", "face": "β-Mo₂N(001)", "about": "Part of a network of reactions for the thermal atomic layer deposition of Mo2N on itself. The slab was cut from the crystal at rev-vdW-DF2's lattice (a = 4.244, c = 7.987 Å), and is 10.3 Å thick, with its lowest 67% of atoms held and Mo and N outermost. In rev-vdW-DF2 it had the lowest surface energy of 12 endings with the film's own formula, of 8 low-index faces that aren't polar, each in its smallest cell. In rev-vdW-DF2's tests of this slab with Cl, CO and an adatom, a finer k-mesh than the energies' moved an energy of adsorption by up to 0.03 eV (1.3%), a wider cell (where the site was the same) by 0.01 eV (0.4%), and more held layers by 0.01 eV (0.6%), where the percentages are of those energies' mean size. In rev-vdW-DF2 3.5% of the bulk crystal's phonon modes are imaginary, down to 125i cm⁻¹, so it may distort, though this slab didn't. By that functional's static energies this ending would take up more N wherever the film is stable, so a lone fragment here binds to a face that would probably be partly covered. Vibrations are taken on a rigid slab, so by the reduced mass the stretch of a bond to one of its N, other than H's, can be a quarter or more too low. The film is taken to be this form of the crystal, though it may grow in another, or be amorphous.", "method": "Plane-wave PAW DFT in our DFT code. rev-vdW-DF2 made the structures and vibrations, from starts that learned potentials proposed, and r²SCAN+rVV10, optB88-vdW and RPBE are single points on those structures. optB88-vdW is close kin to rev-vdW-DF2, so their agreement shows little, and RPBE has no dispersion, so it binds large fragments too weakly. A star marks what is adsorbed. Each fragment is alone in its cell on a clean face, where a film that grows is crowded and rough. Energies are electronic, with no zero-point energy unless they say so. The slab is Mo72N36, with its lowest 72 atoms held, in a cell of 1.08 nm² by 27.5 Å, with a dipole correction. Its k-mesh is 2×2 shifted for structures and 3×3 shifted for energies, which are extrapolated from a Gaussian smearing of 0.2 eV. Each energy had a search for lower electronic states. rev-vdW-DF2's also tested for a magnet, and the other methods have spin only where it found one. Wavenumbers are with the slab held still, so by the reduced mass the stretch of a bond to one of its atoms is too low, by up to about half where that atom is much the lighter. Reactants and products are each at their lowest found, and apart, from runs that aren't among those timed here. Atoms count as bonded within 1.22 times the sum of their covalent radii plus 0.1 Å, and hollows of different stacking aren't told apart.", "search": "The learned potential PET-MAD began 18 scans and 40 guesses with the bonds half made, and refined the lowest, which it also tried at 24 other places. Another learned potential climbed from 32 copies of the lowest tops. DFT tried 2 of the lowest paths, and a lower one may exist. Moves between sites and conformers are taken to be faster than the step. One calculator jumped between all these structures, which is the likely cause of any warning on its trajectory's energy.", "known_errors": ["Against 15 barriers of small molecules on Ru, Rh, Ir and NiAl, derived from measurements (three are those of functionals that match molecular beams, one of them RPBE), the mean absolute error was 0.41 eV (46% of the mean size) in rev-vdW-DF2, 0.50 (55%) in r²SCAN+rVV10, 0.35 (39%) in optB88-vdW and 0.16 (18%) in RPBE. On average rev-vdW-DF2 put the 7 from the gas 0.56 eV (77%) too low, the 5 splittings on the surface 0.29 eV (31%) too low and the 3 recombinations 0.28 eV (22%) too high. In rev-vdW-DF2, 29 differences between them of over 0.2 eV (0.87 on average) were 58% off, and 86% had the right sign. So rev-vdW-DF2 missed our pass mark (0.2 eV and 25%, with differences under 50% off and 85% right in sign). RPBE met it. Trends between faces are barely tested. No measured case had a halogen, a precursor or a large ligand, or was on Mo or a silicide.", "In all 26 whole reactions that were checked against tabulated enthalpies (of metal halides, carbonyls and RuO₄), all four methods put the way from the gaseous precursor to the film too far uphill, by a mean 1.6 to 1.9 eV a molecule (47% to 57% of the mean size). Their spread doesn't show this error, and how it's shared among the steps is unknown.", "A random 162 steps were searched again on PET-MAD alone, about three times as hard and from another seed. In rev-vdW-DF2 its top was over 0.1 eV lower (about 14% of a typical barrier) in 24, and that much higher in 11. Only 10 of the lower ones were converged saddles that lead to the products, and those were at most 0.5 eV lower.", "As a test of the program alone, VASP made r²SCAN+rVV10 single points on the same structures for 1099 steps of smaller fragments without spin. Its barriers differed from our DFT code's by a mean 0.004 eV (0.6% of their mean size), and by at most 0.03."], "outcome": "The top is a saddle that was converged on DFT's forces, with a negative curvature along its mode. DFT relaxations from its two sides gave the structures before and after it. Those could stop at 0.05 eV/Å, so either may be a shelf and no true minimum.", "top_above_the_reactants_eV": {"rev-vdW-DF2": 1.2, "r²SCAN+rVV10": 1.27, "optB88-vdW": 1.19, "RPBE": 1.42, "range": "0.23 eV, 18% of their mean size (0.08 eV without RPBE)"}, "reaction_energy_eV": {"rev-vdW-DF2": 0.76, "r²SCAN+rVV10": 0.85, "optB88-vdW": 0.75, "RPBE": 0.95, "range": "0.20 eV, 24% of their mean size (0.10 eV without RPBE)", "signs": "agree"}, "rates": {"about": "By transition-state theory, at kT/h over the highest in free energy of the top and the two sides, with no tunnelling, diffusion or count of equivalent paths. Where two fragments meet, a constant is per site, and is to be multiplied by both coverages. The adsorbate's atoms vibrate harmonically on a rigid slab, with imaginary modes and those under 50 cm⁻¹ raised to that, which understates the entropy of what is loosely bound.", "°C": [200, 300, 400], "forward": {"rev-vdW-DF2_zero_point_change_to_the_top_eV": -0.05, "rev-vdW-DF2_prefactor_over_the_top_at_300_°C_per_s": "6.7e+12", "log10_rate_constant_per_s": {"rev-vdW-DF2": [0.6, 2.7, 4.3], "r²SCAN+rVV10": [-0.2, 2.1, 3.7], "optB88-vdW": [0.6, 2.8, 4.3], "RPBE": [-1.7, 0.8, 2.7], "range": [2.3, 2.0, 1.6], "range_without_RPBE": [0.8, 0.7, 0.6]}}, "backward": {"rev-vdW-DF2_zero_point_change_to_the_top_eV": -0.04, "rev-vdW-DF2_prefactor_over_the_top_at_300_°C_per_s": "8.5e+12", "log10_rate_constant_per_s": {"rev-vdW-DF2": [8.7, 9.5, 10.0], "r²SCAN+rVV10": [8.9, 9.6, 10.1], "optB88-vdW": [8.6, 9.4, 10.0], "RPBE": [8.4, 9.2, 9.8], "range": [0.5, 0.4, 0.3], "range_without_RPBE": [0.3, 0.2, 0.1]}}}, "in_rev-vdW-DF2": {"apart": {"Mo(N(CH3)2)N*": "Mo to 4 Mo; N to 1 Mo (×2)", "MoN*": "Mo to 4 Mo; N to 2 Mo", "N(CH3)2*": "N to 2 Mo"}, "along_the_path": {"before": {"eV_against_the_top_on_the_structures_mesh": -1.03, "parting_Mo1–N6_Å": 2.11, "bonded": "Mo to 4 Mo; N to 1 Mo; N to 2 Mo"}, "top": {"eV_against_the_top_on_the_structures_mesh": 0.0, "parting_Mo1–N6_Å": 2.89, "bonded": "Mo to 4 Mo and 1 N; N to 1 Mo; N to 2 Mo"}, "after": {"eV_against_the_top_on_the_structures_mesh": -0.35, "parting_Mo1–N6_Å": 3.57, "bonded": "Mo to 4 Mo and 1 N; N to 2 Mo (×2)"}}, "at_the_top": {"bonds_to_the_slab_Å": {"Mo1–Mo(s)": [2.41, 2.51, 3.03, 3.13], "Mo1–N(s)": [2.64], "N6–Mo(s)": [2.17], "N11–Mo(s)": [2.1, 2.11]}, "own_bonds_Å": {"C2–N6": 1.47, "N6–C7": 1.46, "Mo1–N11": 1.82}, "bader_charge_e": -0.93, "bader_charges_e": {"Mo1": 0.73, "C2": 0.31, "N6": -1.08, "C7": 0.33, "N11": -1.16}, "work_function_eV": {"clean": 4.15, "with_it": 3.7}, "d_band_centre_of_the_bonded_atoms_when_clean_eV": -0.3, "largest_move_of_a_slab_atom_Å": 0.21, "wavenumbers_cm-1": "226i 82 117 118 123 159 175 208 257 291 312 326 428 503 730 890 1012 1042 1088 1105 1176 1338 1380 1401 1422 1423 1444 2706 2823 2838 2879 2903 3024", "structure_Å": "Mo1 0.00 0.00 1.44; C2 3.05 -0.21 2.75; H3 2.33 -0.20 3.59; H4 4.03 -0.49 3.17; H5 3.12 0.80 2.33; N6 2.63 -1.17 1.71; C7 2.53 -2.50 2.30; H8 1.82 -3.18 1.76; H9 2.13 -2.45 3.34; H10 3.50 -3.03 2.35; N11 0.04 1.81 1.32; Mo(s) -1.52 -0.69 -0.29; Mo(s) 1.40 2.24 -0.23; N(s) 0.03 -2.19 -0.02; Mo(s) -1.37 2.16 -0.19; Mo(s) 1.74 -0.73 -0.22"}}, "run_times": ["a search for a fragment's poses with the learned potential PET-MAD (119 atoms): 772 s on 16 vCPUs (AMD EPYC).", "a search for a step's saddles with the learned potential PET-MAD (119 atoms): 1,937 s on 16 vCPUs (Intel Xeon).", "rev-vdW-DF2 search for a saddle and its ends in our DFT code, with the learned potential PET-MAD choosing the steps (119 atoms): 1,547 s on 16 vCPUs (AMD EPYC).", "rev-vdW-DF2 relaxation of a slab in our DFT code (108 atoms): 56 s on 16 vCPUs (AMD EPYC).", "rev-vdW-DF2 single point on a slab in our DFT code, with a search for lower electronic states, 3 runs (108 to 119 atoms): 31 to 1,487 s each on 16 vCPUs (AMD EPYC, Intel Xeon).", "r²SCAN+rVV10 single point on a slab in our DFT code, with a search for lower electronic states, 2 runs (108 to 119 atoms): 227 to 251 s each on 16 vCPUs (AMD EPYC).", "optB88-vdW single point on a slab in our DFT code, with a search for lower electronic states, 2 runs (108 to 119 atoms): 95 to 114 s each on 16 vCPUs (AMD EPYC, Intel Xeon).", "RPBE single point on a slab in our DFT code, with a search for lower electronic states, 2 runs (108 to 119 atoms): 122 to 207 s each on 16 vCPUs (Intel Xeon).", "searches for saddles and their ends with a learned potential, and not DFT (119 atoms): 31 s on one shared H100.", "rev-vdW-DF2 force constants of an adsorbate by finite differences in our DFT code, 2 runs (119 atoms): 575 to 1,768 s each on 16 vCPUs (AMD EPYC, Intel Xeon)."]}